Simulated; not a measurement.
{"formula": "Ni3Pt2Au", "space_group": "P4/mmm", "property": "electric field gradients and quadrupole couplings", "method": {"name": "r²SCAN", "program": "our DFT code", "known_error": "These runs use our DFT code's usual PAW data, as the ground state did."}, "notes": ["The gradients are for atoms at rest. Vzz is the tensor's principal value of largest size. A coupling is the size of eQVzz/h, for the isotope's tabulated quadrupole moment Q (Stone, IAEA, INDC(NDS)-0833, 2021). A site's number counts its element's sites in the structure's order.", "Spin–orbit coupling is left out, which can move the gradients at and beside Pt and Au. In our tests it moved some heavy elements' by next to nothing, and Bi's in Bi₂Se₃ by over half.", "We haven't compared a gradient at Pt with measurement, so the known error doesn't cover it.", "The gradients are those of the magnetic state, whose order, uneven filling of the orbitals or slight distortion can give a site a gradient or an asymmetry that the structure's symmetry forbids. Where it makes a site's atoms differ, the largest is given. An NQR line leaves out the hyperfine field of that order, which would split it.", "The remaining notes are on the crystal's structure and ground state.", "r²SCAN can give a metal moments that are too large, or that the real one lacks, and can choose the wrong order."], "caution": "Some of these results are doubtful; see the notes after them.", "values": {"sites": {"Ni1": {"Vzz_1e21_V_per_m2": 3.69, "asymmetry": 0.0, "isotope": "61Ni", "quadrupole_coupling_size_MHz": 14.5, "highest_NQR_line_MHz": 7.23}, "Ni2": {"Vzz_1e21_V_per_m2": 2.03, "asymmetry": 0.0, "isotope": "61Ni", "quadrupole_coupling_size_MHz": 7.96, "highest_NQR_line_MHz": 3.98}, "Pt": {"Vzz_1e21_V_per_m2": 4.62, "asymmetry": 0.0}, "Au": {"Vzz_1e21_V_per_m2": 6.63, "asymmetry": 0.0, "Vzz_axis": "along c", "isotope": "197Au", "quadrupole_coupling_size_MHz": 87.7, "highest_NQR_line_MHz": 43.8}}}, "structure": {"cell": {"a": 2.735, "c": 10.766}, "sites": [["Ni", "1a", 0, 0, 0], ["Ni", "2g", 0, 0, 0.3255], ["Pt", "2h", 0.5, 0.5, 0.164], ["Au", "1d", 0.5, 0.5, 0.5]], "relaxed_in": "r²SCAN", "starting_structure": "a calculated one from the Alexandria database"}, "ground_state": {"method": "r²SCAN", "program": "our DFT code", "energy_above_hull_meV_per_atom": 52, "magnetic_order": "ferromagnetic"}, "notes_on_the_results": {"notes": ["By Löwdin's projections in our DFT code, Au's d orbitals hold 9.70 electrons, and dxy + dx²−y² − (dxz + dyz)/2 − dz² is 0.00, with z along the axis of Vzz. These counts move charge from anions to cations, so they compare only between sites with like neighbours, and to about 0.03 electron. A positive imbalance makes Vzz more positive, but uneven p orbitals, which aren't counted, often outweigh it.", "The gradient at Pt is what is left of large parts that cancel.", "The gradient at Au is less sure than the known error says. Those of linear gold(I) were 11 to 38% too small, and those of square-planar gold(III) up to 1.9 mm/s off, most of all where the measured one is near zero.", "The gradient at Ni1 and Ni2 is less sure than the known error says. In our repeats of gradients over 0.3 × 10²¹ V/m² that passed our other checks, our DFT code's and VASP's sizes differed by over a quarter at 17 of 48 sites of Ni, against 4% of the sites of most other elements.", "At Ni1, Ni2 and Pt, a coarser mesh of k-points may change the gradient by up to a quarter, or by 0.04 × 10²¹ V/m² where it is small."]}, "run_times": {"this_property": ["Our DFT code, r²SCAN single point with electric field gradients (6 atoms, 4,840 k-points, spin-polarised): 32 s on 16 vCPUs (Intel Xeon).", "Our DFT code, r²SCAN single point with electric field gradients on a coarser k-mesh as a check (6 atoms, 2,312 k-points, spin-polarised): 85 s on 4 vCPUs (Intel Xeon).", "Our DFT code, r²SCAN single point (6 atoms, 1,296 k-points, spin-polarised): 78 s on 4 vCPUs (AMD EPYC).", "Together these used 19 vCPU-minutes."]}}